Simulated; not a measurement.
{"material": "amorphous As₅₂Se₄₈", "family": "chalcogenide glasses", "design": {"Ge": 0, "As": 52, "Sb": 0, "Si": 0, "Ga": 0, "chalcogens": {"Se": 100}}, "nominal_atomic_percent": {"As": 52, "Se": 48.0}, "method": "A learned potential (a NEP fitted to r²SCAN-D3) cooled 16 melts of about 400 atoms from 1400 K at 0.5 K/ps in LAMMPS. The melts were cooled under 0.1 GPa, which was then released. The densities and neighbours are the potential's, at 300 K, over the 16 that stayed amorphous. The mean coordination counts an atom's neighbours, which lie within 1.18 times the sum of the covalent radii. The neighbours are counted in the same way. The rest are means over small cells, which the potential quenched faster. r²SCAN-D3 in the DFT code relaxed the atoms without spin, in a cell whose volume the potential had set, and HSE06 was run on the result. A gap lies between a cell's highest filled and lowest empty levels at Γ. The gap without tail states leaves about four orbitals per hundred atoms out of each band. The formation energy is from the elements' crystals, with no correction. The quench is many orders of magnitude faster than any real melt's, and the glass has no hydrogen or pores, so a deposited film may be denser or lighter. This composition may crystallise or unmix when it is really melted. In tests r²SCAN-D3 lowered the potential's resting cells by 20 to 75 meV/atom, so the potential's structures are approximate.", "check_against_measurements": {"summary": "This method's density was compared with 44 bulk chalcogenide glasses. It was 5% low on average and 12% low at worst, and a change between any two was off by 4.4% (root mean square). Between like glasses of one series it did no better than keeping the volume of an atom constant. The error follows the composition, for a reason that is unchecked. Ge–As–Se glasses with at most 25% Ge and at least 60% Se were 6 to 10% too light and GeS₂ 12%, while selenides with 33 to 40% Ge were within 2%, glasses with Ga within about 3%, and tellurides 0 to 5% too light. The number density is the same quantity over the known mean mass, so it has the same errors. No deposited film was compared, and nor was any gap, formation energy or coordination number.", "properties": {"density": {"bar": "met", "least_change_taken_as_resolved": "13%"}, "number density": {"bar": "met", "least_change_taken_as_resolved": "13%"}}}, "density_g_per_cm3": {"mean": 4.282, "standard_error": 0.008}, "atoms_per_nm3": {"mean": 33.544, "standard_error": 0.066}, "mean_coordination": {"mean": 2.531, "standard_error": 0.002}, "formation_energy_ev_per_atom": {"mean": 0.001, "standard_error": 0.004}, "r2scan_gap_ev": {"mean": 1.021, "standard_error": 0.128}, "r2scan_gap_without_tail_states_ev": {"mean": 1.554, "standard_error": 0.075}, "hse06_gap_ev": {"mean": 1.437, "standard_error": 0.148}, "hse06_gap_without_tail_states_ev": {"mean": 2.025, "standard_error": 0.084}, "each_glass_density_g_per_cm3": [4.27, 4.208, 4.288, 4.312, 4.285, 4.355, 4.298, 4.264, 4.295, 4.302, 4.288, 4.242, 4.295, 4.295, 4.238, 4.27], "neighbours": {"As": {"As": {"number": 1.164, "distance_angstrom": 2.518}, "Se": {"number": 1.847, "distance_angstrom": 2.43}}, "Se": {"As": {"number": 2.001, "distance_angstrom": 2.43}, "Se": {"number": 0.01, "distance_angstrom": 2.362}}}, "small_cells": {"asked": 6, "relaxed": 6, "with_hse06": 6, "whose_relaxation_ended_early": 0, "with_crystalline_order": 0}, "run_times": ["a learned potential's quench at 0.5 K/ps in LAMMPS, 4 melts to a run, 4 runs (400 atoms): 7,286 to 7,372 s each on 4 vCPUs (Intel Xeon).", "a learned potential's quench of 6 small cells in LAMMPS (81 atoms): 247 s on 4 vCPUs (Intel Xeon).", "r²SCAN-D3 relaxation, 6 runs (80 to 81 atoms): 125 to 419 s each on 16 vCPUs (AMD EPYC).", "r²SCAN-D3 single point, 6 runs (80 to 81 atoms): 9 to 20 s each on 16 vCPUs (AMD EPYC, Intel Xeon).", "HSE06 single point, 6 runs (80 to 81 atoms): 29 to 55 s each on 16 vCPUs (AMD EPYC, Intel Xeon)."]}